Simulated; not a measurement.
{"defect": "a dangling bond on O, backed by one Al", "passivant": "F in place of the O", "place": "1.2 Å into the amorphous Al₂O₃ from interface 2, monolayer WSe₂ over amorphous Al₂O₃", "stack": "amorphous Al₂O₃ on monolayer WSe₂", "series": ["one dangling bond's passivants (at H219, a dangling bond on O, backed by one Al) in a stack of amorphous Al₂O₃ on monolayer WSe₂, by the passivant", "F in place of the O on the dangling bonds in a stack of amorphous Al₂O₃ on monolayer WSe₂"], "model": "The clean cell has 220 atoms and is 13.2 × 11.4 Å in the plane. It repeats 6 Å of monolayer WSe₂ and 13 Å of amorphous Al₂O₃, with no vacuum. The periodic stack alternates unstrained monolayer WSe₂ with amorphous Al₂O₃, whose outermost O atoms are 11 Å apart, across van der Waals gaps. The oxide's faces have 2.7 H atoms per nm², in six hydroxyl groups and one water molecule that is bound to Al. The oxide was melted and quenched alone, between flat walls, on the learned potential NEP89, and then annealed on the learned potential PET-MAD, while a restraint kept the film from polarising along the normal. This one was chosen from 8 that r²SCAN+rVV10 relaxed, by their energies, gaps, built-in fields and odd coordinations. r²SCAN+rVV10 aged it by keeping whichever of 126 local disturbances lowered it, and relaxed its atoms and its period. It is one model of many possible local structures.", "method": "Plane-wave PAW DFT in our DFT code, with waves that fade out about a cutoff of 510 eV and end at 561, the one k-point (¼, ¼, ¼) and 0.01 eV of Gaussian smearing. The meta-GGA r²SCAN and the screened hybrid HSE06 each relaxed all the atoms, at a fixed lattice. In this stack r²SCAN has rVV10 and HSE06 has D3(BJ), and the others have no dispersion. In the model that corrects for periodic images, the sheet has its bulk crystal's permittivities over one layer's spacing, and a further 0.6 Å of vacuum, with smoothed edges, parts it from the insulator on each side. That width was fitted to the far atoms' potentials in 58 charged states of such stacks with glasses, and in five with h-BN. The learned potential PET-MAD, which knows no charge, relaxed 21 starts of the bare defect and 13 with the passivant, and proposed their forms. Rough neutral single points, and then the relaxed states' orbitals, suggested which charges could be stable with the Fermi level between about -1.6 and 3.2 eV on HSE06's scale below. No charge past ±4 was tried, nor past ±2 in a cell that differs from the clean one only by an O atom or an added H. r²SCAN relaxed the likeliest forms, and any that were built by rule, with the charge +1, 0 or −1 when bare and 0 with the passivant. HSE06 relaxed the lowest of them, and further starts. Each charge's lowest state was then solved again with a free spin and a search for lower electronic states. A charge counts only if it stays at the defect, and its periodic images are removed by this study's own solution of Komsa and Pasquarello's model for layered dielectrics. The single points are only of the charges that HSE06 holds. So small a cell can't show a shallow level. A layer's band edges are calculated apart, in the same functional on a k-mesh, and lined up by the potential at its inner atoms. They are the bulk material's, and lack a thin layer's confinement, though a monolayer's are those of the lone sheet. A crystal's have r²SCAN's shift from spin–orbit coupling, which nothing else has, and a glass's lie in the tails of its bands. No energy has vibrations or temperature.", "known_errors": "Against 10 measured activation energies of H₂'s reaction with dangling bonds and of the H's loss, with zero-point terms, HSE06 was 0.35 eV off on average (16% of their size). That missed our marks, but beat predicting no change between like cases. The others' mean misses were: HISS 0.36 eV (17%), r²SCAN 0.39 eV (18%). At the Si and Ge of a channel, its barriers counted from H₂ in the gas were on average 0.33 eV too low (21%), and its energies to free an H atom 0.48 eV too high (18%). Some of the measured barriers count from H₂ dissolved in the oxide, which could move that first error by 0.1 eV (6%) either way. Those are all in Si, SiGe, SiC or SiO₂, and no other material's, passivant's or step's energy was checked. r²SCAN's anharmonic X–H stretches were on average 2.6% from 12 measured ones, some of them on free surfaces. That failed our check, as it did no better between like cases than predicting no change. Against 10 measured levels of dangling bonds at Si and SiC under SiO₂, HSE06 was 0.58 eV off on average (28% of the gap). That failed our check, as it did no better between like cases than predicting no change. On Si its +1/0 levels were on average 0.31 eV too low (28%), and its 0/−1 levels 0.13 eV too high (12%). On SiC those of a C adatom over a second-layer C, which may not be the measured centre, were 2.01 eV too high (62%). Against 46 measured levels of main-group defects in bulk crystals, placed in the middle of such stacks' channels, HSE06 gave a value for 43, and was 0.13 eV off on average (7% of the gap). That missed our marks, but beat predicting no change between like cases. Against 24 measured levels of transition metals placed likewise, HSE06 was 0.18 eV off on average (13% of the gap). That passed our check. Against 9 measured levels in insulators, which are less surely assigned, HSE06 gave a value for 7, and was 0.54 eV off on average (8% of the insulator's calculated gap), mostly too low. That missed our marks, but beat predicting no change between like cases. Against 36 measured valence offsets at insulators, HSE06 was 0.73 eV off on average (36% of their size), mostly too low. That missed our marks, but beat predicting no change between like cases. HSE06's isotropic hyperfine couplings were a median of 22% from 9 measured ones. That missed our marks, but beat predicting no change between like cases. A 4×4 k-mesh moved r²SCAN's formation energies of seven defects by up to 0.03 eV (about 1%) in a stack on Si that is 12 Å wide, and a Si vacancy's by 0.18 eV (about 5%) in one of 11 Å. The search for forms had one round unless the method says two, and it can miss a lower one, above all in a glass. After one round, a harder search put some charge over 0.1 eV lower in r²SCAN in 18 of 70 random defects, by 0.55 eV on average (19% of those formation energies) and up to 1.3. After two, a third round did so in 8 of 50 others, by 0.47 eV on average (23% of those formation energies) and up to 1.0. A state with fewer than two unpaired electrons had our DFT code's light search for lower electronic states, and its standard one lowered none of 180 such states. In 139 defects, VASP's r²SCAN levels on the same structures differed by 0.02 eV on average (0.8% of the first layer's HSE06 gap). In 73 cases drawn at random, a wider search from another seed found a passivated form over 0.1 eV lower in r²SCAN for 21, by up to 3.44 eV (74% of its binding energy). In 69 cases, VASP's r²SCAN binding energy on the same structures differed by 0.03 eV on average (0.5%).", "notes": ["Where a charge has rebonded, that goes into its binding and reaction energies too.", "Bare: In HSE06's charge −1 every held start rebonded, so that the defect left the site at which it was made, or spread into the glass. A level to a charge that stayed includes that rearrangement, which needn't be undone when the carrier returns.", "Bare: In charge 0 the atoms ended in different forms in HSE06 and r²SCAN, so part of their difference is one of structure.", "Bare: In HSE06's charge +1, 0 and −1 the whole sheet has slid along the film, as only so small a cell allows. That is in its energy.", "Bare: In HSE06's charge −1 one of the stack's own H atoms has left its bond (O162–H217), which makes another defect. Its energy and levels include that reaction.", "Bare: The defect may have further levels in its own layer's wider gap, since a charge whose orbital lies in the bands of monolayer WSe₂ can't be kept on it here.", "Bare: A level within about 1 eV of an edge of amorphous Al₂O₃ may be that of a carrier which the glass traps by itself, beside the defect.", "Bare: At a level outside the gap of monolayer WSe₂, one of the two charges would in time give its carrier to those bands. It stays at the defect here, since this thin cell's gap is wider or its own atoms hold it.", "With the passivant: In HSE06's charge 0 the whole sheet has slid along the film, as only so small a cell allows. That is in its energy.", "With the passivant: No other charge was run, as no form had an orbital at the defect that could take one in that range. This cell can't show a shallow level.", "With the passivant: The defect may have further levels in its own layer's wider gap, since a charge whose orbital lies in the bands of monolayer WSe₂ can't be kept on it here.", "Bare: In HSE06's charge +1 the atoms that have moved or rebonded reach nearly or right across the cell, so that form may need its own periodic images. "], "conventions": "Edges, levels and orbitals count from each functional's own valence edge of monolayer WSe₂, where that layer comes nearest to the bare defect. A built-in field makes that edge vary with depth, which moves any energy that changes the charge. A binding energy is what it takes to remove the passivant, and a reaction energy is negative where passivation gives energy off. An energy at an edge or at mid-gap has the Fermi level there in monolayer WSe₂, and each defect in its lowest held charge. Atoms keep their numbers in the clean stack, added ones follow those, and z runs across the layers. Each near atom is at its periodic image nearest the defect, so a bond may cross the cell's edge. An IAO charge is an atom's charge in our DFT code's intrinsic atomic orbitals.", "band_edges_eV": {"HSE06": {"monolayer WSe₂": {"valence": 0.0, "conduction": 1.75}, "amorphous Al₂O₃": {"valence": -2.22, "conduction": 3.21}}, "HISS": {"monolayer WSe₂": {"valence": 0.0, "conduction": 1.82}, "amorphous Al₂O₃": {"valence": -2.82, "conduction": 3.69}}, "TASK": {"monolayer WSe₂": {"valence": 0.0, "conduction": 1.49}, "amorphous Al₂O₃": {"valence": -1.68, "conduction": 4.44}}, "r²SCAN": {"monolayer WSe₂": {"valence": 0.0, "conduction": 1.41}, "amorphous Al₂O₃": {"valence": -1.55, "conduction": 2.74}}}, "reaction_energy_at_mid-gap_eV": {"exchanging atoms with F₂ molecules and O₂ molecules": {"HSE06": -1.27, "HISS": -1.38, "r²SCAN": -1.24}}, "effect on the gap of monolayer WSe₂": {"bare, it has the charge −1 across the gap, as a fixed charge or an ionised acceptor; with the passivant, it is neutral across the gap": ["HSE06", "HISS", "r²SCAN"]}, "lowest_held_charges_as_the_Fermi_level_rises_through_that_gap": {"bare": {"HSE06": ["−1"], "HISS": ["−1"], "TASK": ["−1"], "r²SCAN": ["−1"]}, "passivated": {"HSE06": ["0"], "HISS": ["0"], "r²SCAN": ["0"]}}, "charge_transition_levels_eV": {"bare": {"+1/0, which are never the lowest together in HSE06": {"HSE06": -0.77, "HISS": -0.8, "TASK": -1.62, "r²SCAN": -1.14}, "+1/−1": {"HSE06": -1.04, "HISS": -1.04, "TASK": -1.76, "r²SCAN": -1.36}, "0/−1, which are never the lowest together in HSE06": {"HSE06": -1.31, "HISS": -1.28, "TASK": -1.9, "r²SCAN": -1.59}}, "passivated": "No deep level was found."}, "agreement_of_the_functionals": {"all_give_the_reaction_with_the_elements_one_sign": true, "all_give_one_effect_on_the_gap": true}, "bare_at_mid-gap_in_HSE06": [{"charge": "−1", "net_spin_moment_mu_B": 0, "atoms": [{"atom": "O161", "bonds_angstrom": {"H217": 0.969, "Al60": 1.781, "Al67": 2.038}, "bond_angles_degrees": [96.9, 115.2, 129.4], "iao_charge": -0.8, "iao_charge_in_the_clean_stack": -0.87}, {"atom": "Al95", "bonds_angstrom": {"O155": 1.778, "O193": 1.827, "O135": 1.852, "O211": 1.878, "O150": 2.166}, "iao_charge": 1.32, "iao_charge_in_the_clean_stack": 1.31}, {"atom": "O138", "bonds_angstrom": {"Al75": 1.8, "Al102": 1.846, "Al104": 1.941}, "bond_angles_degrees": [88.3, 93.8, 126.1], "iao_charge": -0.9, "iao_charge_in_the_clean_stack": -0.87}, {"atom": "O162", "bonds_angstrom": {"H218": 0.957, "Al68": 1.763}, "bond_angles_degrees": [111.1], "iao_charge": -0.89, "iao_charge_in_the_clean_stack": -0.67}, {"atom": "H217", "bonds_angstrom": {"O161": 0.969}, "iao_charge": 0.4, "iao_charge_in_the_clean_stack": 0.4}], "new_bonds_angstrom": {"Al60–O134": 2.02, "Al67–O161": 2.04, "Al77–O186": 1.97, "Al88–O153": 1.93, "O161–H217": 0.97}, "broken_bonds_angstrom": {"Al95–O138": 2.44, "O162–H217": 2.03}, "largest_move_of_a_host_atom_angstrom": {"within 5 Å": 1.79, "beyond": 0.65}, "included_correction_for_periodic_images_eV": 0.08}], "passivated_in_HSE06": [{"charge": "0", "net_spin_moment_mu_B": 0, "atoms": [{"atom": "F221", "bonds_angstrom": {"Al60": 1.756}, "iao_charge": -0.59}], "new_bonds_angstrom": {"Al60–O134": 2.0, "Al60–F221": 1.76, "Al88–O153": 1.95}, "largest_move_of_a_host_atom_angstrom": {"within 5 Å": 1.76, "beyond": 0.64}, "included_correction_for_periodic_images_eV": -0.02, "near_atoms_angstrom": {"F221": [0.0, 0.0, 0.0], "H217": [1.71, -0.05, 0.37], "Al60": [-1.33, 0.59, -0.98], "O134": [-0.73, 2.33, -0.19], "O186": [-1.46, -1.07, -1.71], "H220": [-0.34, 2.41, 0.68], "O162": [2.67, -0.24, 0.32], "Al67": [0.25, -1.68, -2.33], "O187": [1.89, -1.83, -1.55], "O118": [0.63, -0.06, -3.12], "O153": [-1.11, 1.73, -2.46], "O166": [2.42, 1.23, -1.83], "H218": [3.16, 0.45, 0.79], "Al64": [0.85, 1.67, -2.81], "Se34": [-1.59, 0.87, 2.86], "O159": [-3.21, 0.78, -0.79], "Se31": [0.06, -1.96, 2.85]}}], "higher_forms_with_the_passivant": {"charge 0": {"HSE06": [{"eV_higher": 0.04, "net_spin_moment_mu_B": 0, "new_bonds_angstrom": {"Al60–F221": 1.69}}], "r²SCAN": [{"eV_higher": 0.13, "net_spin_moment_mu_B": 0, "new_bonds_angstrom": {"Al60–F221": 1.7}}]}}, "run_times": ["r²SCAN relaxation in our DFT code, 10 runs (219 to 220 atoms): 133 to 2,167 s each on 16 vCPUs (AMD EPYC, AMD EPYC 9755, Intel Xeon).", "search of the defect's forms with the learned potential PET-MAD, 2 runs (219 atoms): 342 to 396 s each on 16 vCPUs (AMD EPYC, Intel Xeon).", "r²SCAN single point with a search for lower states in our DFT code, 4 runs (219 to 220 atoms): 331 to 526 s each on 16 vCPUs (AMD EPYC, Intel Xeon, Intel Xeon 6975P-C).", "r²SCAN rough single points on the proposed forms in our DFT code, 3 runs (219 atoms): 69 to 159 s each on 16 vCPUs (AMD EPYC, Intel Xeon).", "HSE06 relaxation in our DFT code (220 atoms): 34 s on one H200.", "HSE06 single point with a search for lower states in our DFT code (220 atoms): 45 s on one H200.", "HSE06 relaxation in our DFT code, 3 runs (219 atoms): 367 to 4,222 s each on 16 vCPUs (AMD EPYC 9755, AMD EPYC 9R45, Intel Xeon).", "HSE06 single point with a search for lower states in our DFT code, 3 runs (219 atoms): 766 to 1,441 s each on 32 vCPUs (AMD EPYC, Intel Xeon).", "HISS single point with a search for lower states in our DFT code, 3 runs (219 atoms): 800 to 2,639 s each on 32 vCPUs (AMD EPYC, Intel Xeon).", "HISS single point with a search for lower states in our DFT code, 2 runs (219 to 220 atoms): 63 to 72 s each on one H100.", "TASK single point with a search for lower states in our DFT code, 4 runs (219 to 220 atoms): 304 to 610 s each on 16 vCPUs (AMD EPYC, AMD EPYC 9755, Intel Xeon).", "r²SCAN relaxation in our DFT code, 6 runs (219 to 220 atoms): 15 to 26 s each on one H100.", "r²SCAN single point with a search for lower states in our DFT code (219 atoms): 19 s on one H100.", "HSE06 relaxation in our DFT code, 2 runs (219 atoms): 27 to 28 s each on one H100.", "HSE06 single point with a search for lower states in our DFT code (219 atoms): 40 s on one H100."]}